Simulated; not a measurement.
{"formula": "Zr2ZnN", "space_group": "P6_3/mmc", "property": "relaxed structure and formation energy", "method": {"name": "r²SCAN", "program": "dft", "known_error": "On compounds other than oxides and halides in our tests, it missed measured formation enthalpies by 0.06 eV per atom and volumes by 1.6% on average. Its competing phases and elements may have used any of our builds. Put on one zero, their energies agreed within 0.13 meV per atom in nine of ten, but about one magnetic run in fifty ended in another state."}, "notes": ["A learned potential took the relaxation's first steps, and DFT finished it. No distortion of lower symmetry was looked for, except any that an order of spins or orbitals brings, so the crystal may be unstable against one.", "The hull is built from a list of measured and predicted phases of these elements, in the same method. Most of those were relaxed by a learned potential and then loosely by DFT, which in a few left the potential's cell as it was.", "In our tests the cohesive energies of 22 transition metals missed by 0.4 eV per atom on average, and a compound carries its elements' errors in proportion.", "The states at the Fermi level are averaged over about 0.1 eV.", "The formation energy is relative to ω-Zr (lower in r²SCAN than its usual form), hcp Zn and N₂ molecules."], "values": {"formation_energy_eV_per_atom": -1.063, "energy_above_hull_meV_per_atom": 113, "cohesive_energy_eV_per_atom": 5.47, "band_gap_eV": 0.0, "states_at_fermi_level_per_eV_per_atom": 0.38, "unenhanced_sommerfeld_coefficient_mJ_per_K2_per_mol_of_atoms": 0.91, "density_g_per_cm3": 6.67, "volume_Å3_per_atom": 16.29, "magnetic_order": "none", "dimensions_of_bonding": 3, "is_polar": false, "nearest_neighbours_Å": {"Zr–N": 2.26, "Zr–Zn": 2.95}, "neighbours": {"Zr": "3 N at 2.26 Å, 3 Zn at 2.95 Å and 9 Zr (3 at 3.12 and 6 at 3.28 Å)", "Zn": "6 Zr at 2.95 Å and 6 Zn at 3.28 Å [anticuboctahedron]", "N": "6 Zr at 2.26 Å [NZr₆ octahedron]"}, "lowest_mixture_of_other_formulas": [{"formula": "Zr3Zn3N", "space_group": "Fd-3m", "share_of_atoms": 0.438, "formation_energy_eV_per_atom": -0.849, "structure_is_from": "the Materials Project"}, {"formula": "Zr3ZnN", "space_group": "Cmcm", "share_of_atoms": 0.312, "formation_energy_eV_per_atom": -1.012, "structure_is_from": "the Materials Project"}, {"formula": "ZrN", "space_group": "P6_3/mmc", "share_of_atoms": 0.25, "formation_energy_eV_per_atom": -1.953, "structure_is_from": "our own calculations"}], "energy_above_that_mixture_meV_per_atom": 113}, "structure": {"cell": {"a": 3.282, "c": 13.971}, "sites": [["Zr", "4f", "1/3", "2/3", 0.5885], ["Zn", "2c", "1/3", "2/3", 0.25], ["N", "2a", 0, 0, 0]], "relaxed_in": "r²SCAN", "before_relaxation": {"source": "a calculated one from the Open Quantum Materials Database", "space_group": "P6_3/mmc", "cell": {"a": 3.29, "c": 14.023}, "sites": [["Zr", "4f", "1/3", "2/3", 0.5886], ["Zn", "2c", "1/3", "2/3", 0.25], ["N", "2a", 0, 0, 0]]}}, "notes_on_the_results": {"notes": ["Through its 3 N, Zr shares edges with 3 Zr, and corners with 9 Zr (Zr–N–Zr 93 to 180°). That count leaves out Zn.", "Another structure of this formula, one built by analogy with a form of Ti₂ZnN, in space group Cmcm, lies 86 meV per atom below the crystal. That structure has a formation energy of −1.149 eV per atom and 15.6 Å³ per atom, and is listed with 8 atoms in its primitive cell. On its own mesh of k-points, that structure's gap is zero in r²SCAN.", "The ZrN in the mixture lies 16 meV per atom below a measured form, which is in space group Fm-3m (COD 1538058).", "No lower state came from starting with parallel spins. The first, coarse run had moments, which died in the relaxation."]}, "run_times": {"relaxation_and_ground_state": ["The learned potential PET-MAD, first guess at the structure, which DFT may not use (8 atoms): 17 s on 4 vCPUs (AMD EPYC).", "r²SCAN single point, 5 runs (8 atoms): from 4 s (363 k-points, light settings) to 11 s (98 k-points, spin-polarised) on 4 vCPUs, summing to 33 s.", "r²SCAN relaxation, 2 runs (8 atoms, 363 k-points, spin-polarised, 6 steps): 9 to 10 s each on 16 vCPUs.", "r²SCAN single point with band energies (8 atoms, 432 k-points, bands at 150 k-points): 16 s on 4 vCPUs (Intel Xeon).", "Together these used 9.5 vCPU-minutes."]}}